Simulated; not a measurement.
{"formula": "LaNiGe3", "space_group": "I4mm", "property": "electric field gradients and quadrupole couplings", "method": {"name": "r²SCAN", "program": "our DFT code", "known_error": "In our tests on 74 crystals, 83 quadrupole couplings of various elements lay typically 10% from the measured ones, and within 25% four times in five, though small ones can be far off."}, "notes": ["The gradients are for atoms at rest. Vzz is the tensor's principal value of largest size. A coupling is the size of eQVzz/h, for the isotope's tabulated quadrupole moment Q (Stone, IAEA, INDC(NDS)-0833, 2021). A site's number counts its element's sites in the structure's order.", "The gradient at Ni is less sure than the known error says. In our repeats of gradients over 0.3 × 10²¹ V/m² that passed our other checks, our DFT code's and VASP's sizes differed by over a quarter at 17 of 48 sites of Ni and 12 of 44 of Ir, against 4% of all others."], "caution": "Some of these results are doubtful; see the notes after them.", "values": {"sites": {"La": {"Vzz_1e21_V_per_m2": 0.22, "asymmetry": 0.0, "Vzz_axis": "along c (towards a neighbouring Ni)", "isotope": "139La", "quadrupole_coupling_size_MHz": 1.08, "highest_NQR_line_MHz": 0.231}, "Ni": {"Vzz_1e21_V_per_m2": -1.51, "asymmetry": 0.0, "isotope": "61Ni", "quadrupole_coupling_size_MHz": 5.93, "highest_NQR_line_MHz": 2.96}, "Ge1": {"Vzz_1e21_V_per_m2": -4.45, "asymmetry": 0.0, "isotope": "73Ge", "quadrupole_coupling_size_MHz": 21.1, "highest_NQR_line_MHz": 3.51}, "Ge2": {"Vzz_1e21_V_per_m2": 12.5, "asymmetry": 0.01, "isotope": "73Ge", "quadrupole_coupling_size_MHz": 59.4, "highest_NQR_line_MHz": 9.9}}}, "structure": {"cell": {"a": 4.407, "c": 9.68}, "sites": [["La", "2a", 0, 0, 0], ["Ni", "2a", 0, 0, 0.338], ["Ge", "2a", 0, 0, 0.5808], ["Ge", "4b", 0, 0.5, 0.242]], "relaxed_in": "r²SCAN", "starting_structure": "a calculated one from the Materials Project"}, "ground_state": {"method": "r²SCAN", "program": "our DFT code", "energy_above_hull_meV_per_atom": 12, "magnetic_order": "none"}, "notes_on_the_results": {"notes": ["At La, a coarser mesh of k-points changes the gradient by 6%.", "At Ni, Ge1 and Ge2, a coarser mesh of k-points may change the gradient by up to a quarter, or by 0.04 × 10²¹ V/m² where it is small.", "The remaining notes are on the crystal's structure and ground state.", "Learned potentials relaxed some other structures of this formula and put them higher, and DFT didn't calculate them, so one may still be lower."]}, "run_times": {"this_property": ["Our DFT code, r²SCAN single point with electric field gradients, 2 runs (5 atoms): 34 s (2,025 k-points) and 62 s (4,500 k-points) on 4 vCPUs (AMD EPYC)."]}}